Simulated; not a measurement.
{"formula": "C4H9NO", "space_group": "P2_1/c", "property": "Bader charges", "method": {"name": "r²SCAN+rVV10, with Bader's analysis of the density", "program": "our DFT code", "known_error": "In our tests on over 100 crystals, our DFT code's and VASP's mean charges of an element differed by 0.01 e in the median, and by about 0.3 e at most, in perchlorates, where our DFT code's match a calculation with all the electrons."}, "notes": ["Sites are numbered by element in the order of the structure's list, and are given only where an element's atoms differ by 0.05 e or more.", "A Bader charge is not an oxidation state: in a salt it's usually smaller, and in an alloy it also counts how the atoms share the space.", "Our own script averages the atoms' charges, and gives any maximum of the density on a bond between two like atoms of a non-metal or metalloid to those atoms.", "The remaining notes are on the crystal's structure and ground state.", "In a crystal of molecules, the gap in r²SCAN+rVV10 was typically 35 to 45% narrower than by G₀W₀ in our tests."], "values": {"mean_charges_e": {"C": 0.39, "H": 0.12, "O": -1.28, "N": -1.36}, "charges_of_unlike_sites_e": {"C1": -0.02, "C2": 0.04, "C3": 0.0, "C4": 1.53, "H1": 0.0, "H2": 0.01, "H3": 0.0, "H4": 0.03, "H5": 0.0, "H6": 0.03, "H7": 0.02, "H8": 0.51, "H9": 0.49}, "mean_basin_volumes_Å3": {"C": 8.0, "H": 5.8, "O": 16.5, "N": 17.6}}, "structure": {"cell": {"a": 9.258, "b": 5.886, "c": 9.644, "beta": 115.22}, "sites": [["C", "4e", 0.0937, 0.1886, 0.3952], ["C", "4e", 0.2199, 0.1415, 0.9011], ["C", "4e", 0.2227, 0.5677, 0.4953], ["C", "4e", 0.3415, 0.7454, 0.498], ["H", "4e", -0.0263, 0.2383, 0.8424], ["H", "4e", 0.0948, 0.0387, 0.3292], ["H", "4e", 0.1153, 0.1318, 0.5104], ["H", "4e", 0.1049, 0.6497, 0.4454], ["H", "4e", 0.1983, 0.0882, 0.7852], ["H", "4e", 0.2452, 0.5207, 0.6126], ["H", "4e", 0.3375, 0.2218, 0.9504], ["H", "4e", 0.3917, 0.6641, 0.2191], ["H", "4e", 0.4921, 0.5103, 0.1284], ["O", "4e", 0.3662, 0.7176, 0.8826], ["N", "4e", 0.4156, 0.6364, 0.1268]], "relaxed_in": "r²SCAN+rVV10", "starting_structure": "a measured one from the Crystallography Open Database"}, "ground_state": {"method": "r²SCAN+rVV10", "program": "our DFT code", "energy_above_hull_meV_per_atom": 53, "magnetic_order": "none"}, "notes_on_the_results": {"notes": ["The remaining notes are on the crystal's structure and ground state.", "Its volume ends 9% smaller than in the measured structure from which it began. The calculation leaves out thermal and zero-point expansion."]}, "run_times": {"this_property": ["Our DFT code, r²SCAN+rVV10 single point with Bader charges (60 atoms, 96 k-points): 28 s on 16 vCPUs (AMD EPYC)."]}}